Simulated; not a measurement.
{"material": "amorphous Ge₃₈Sb₂₅Se₃₇", "family": "infrared chalcogenide glasses", "design": {"base": "Se", "second": "Ge", "second_percent": 38, "third": "Sb", "third_percent": 25, "fourth": null, "fourth_percent": 0}, "nominal_atomic_percent": {"Ge": 38.0, "Sb": 25.0, "Se": 37.0}, "method": "One cell of this glass, which learned potentials quenched from the melt and DFT then relaxed. One cell's values scatter about the glass's. The melts were cooled under a load, which was chosen to bring six trial glasses near their measured densities. So fast a quench leaves more disorder than a real glass has, and the composition may really crystallise or unmix. VASP then calculated the cells in r²SCAN+rVV10 at one k-point, without spin. A learned potential proposes how the ions follow a strain or a field, and directions in which it slides are pinned. That can leave one cell's modulus a fifth too high. The moduli are Voigt's averages, an upper bound. Neighbours are counted within 0.4 Å of the sum of their covalent radii but not across four-membered rings, and their means are over the atoms. The mean bond length averages each kind of bond's median. The formation energy is from the elements' crystals and molecules, with no correction. The electrons' responses are plain r²SCAN's. The spectrum is of independent electrons on a finer mesh, with the empty bands raised by HSE06's shift. Tauc's line is fitted where α is 100,000 to 400,000 per cm. The index is at 1550 nm, from that spectrum alone. The index leaves out the defects' absorption, below the Tauc gap or under 0.25 eV in r²SCAN. A nearly gapless cell's index can be a fifth from the others'.", "check_against_measurements": {"summary": "Against measurements on chalcogenide films and glasses, this method's mean error, and its root-mean-square error in a change, were: density 3% low and 4% (32 cases, and 1 with no value); Young's modulus 14% low and 20% (32 cases); index 7% high and 11% (18 cases); dielectric constant κ 4% high and 24% (8 cases, and 2 with no value); Tauc gap 22% low and 29% (27 cases). Over amorphous materials of all sorts, they were 1% high and 2% for 50 bond lengths, and 1% high and 13% for 53 coordination numbers. Between like materials the Tauc gap did no better than predicting no change. There were too few cases to judge dielectric constant κ. No formation energy or thermal conductivity was compared.", "properties": {"density": {"bar": "met", "least_change_taken_as_resolved": "10%"}, "Young's modulus": {"bar": "missed, with an error in a change of 20%, against a bar of 13% and 44% for predicting no change", "least_change_taken_as_resolved": "22%"}, "refractive index": {"bar": "missed, with an error in a change of 11%, against a bar of 3.5% and 22% for predicting no change", "least_change_taken_as_resolved": "13%"}, "mean bond length": {"bar": "missed, with an error in a change of 2.7% among films, against a bar of 2% and 22% for predicting no change", "least_change_taken_as_resolved": "4%"}, "mean coordination number": {"bar": "missed, with an error in a change of 13% (15% among films), against a bar of 10% and 69% for predicting no change", "least_change_taken_as_resolved": "17%"}}, "failed": {"Tauc gap, between like materials": "an error in a change of 29%, against a bar of 9% and 24% for predicting no change"}}, "atoms_in_the_cell": {"Ge": 39, "Sb": 26, "Se": 38}, "density_g_per_cm3": 5.252, "youngs_modulus_gpa": 37.229, "mean_coordination": 3.068, "mean_bond_length_angstrom": 2.583, "formation_energy_ev_per_atom": -0.048, "bulk_modulus_gpa": 26.544, "shear_modulus_gpa": 14.7, "failures": [], "structure_from_the_learned_potential": {"cubic_cell_side_angstrom": 14.142, "positions_angstrom": {"Ge": [[7.202, 8.588, 9.43], [1.798, 5.951, 4.441], [7.264, 5.099, 12.503], [13.252, 8.813, 12.835], [13.047, 6.393, 1.992], [9.017, 12.469, 1.368], [12.056, 0.517, 12.922], [6.426, 8.358, 5.867], [7.737, 10.976, 2.931], [10.097, 3.435, 8.512], [7.743, 3.087, 9.446], [8.845, 6.504, 6.945], [12.758, 2.61, 11.825], [8.507, 11.038, 5.359], [1.204, 5.055, 13.663], [4.862, 4.734, 12.277], [6.91, 1.165, 12.76], [0.672, 3.602, 4.489], [11.153, 13.242, 2.359], [12.44, 3.009, 3.595], [10.219, 7.663, 8.83], [9.999, 13.764, 9.628], [5.995, 1.004, 3.828], [4.095, 6.503, 3.462], [4.487, 10.69, 11.006], [10.437, 10.804, 6.986], [0.736, 5.65, 7.954], [10.695, 13.689, 4.708], [13.328, 6.466, 13.702], [0.829, 2.687, 12.989], [12.734, 11.389, 2.135], [1.596, 13.089, 6.755], [7.496, 0.29, 0.951], [0.747, 9.834, 11.248], [2.802, 3.217, 9.88], [12.302, 10.852, 13.939], [4.707, 0.748, 7.763], [13.508, 12.685, 12.837], [5.795, 0.02, 10.696]], "Sb": [[11.496, 9.579, 3.574], [1.672, 13.109, 0.008], [12.557, 5.875, 6.673], [9.735, 7.717, 12.905], [4.63, 3.903, 5.564], [2.884, 1.317, 11.804], [10.988, 5.183, 3.131], [5.574, 9.91, 0.508], [13.505, 11.876, 10.288], [2.891, 9.531, 7.786], [12.012, 1.399, 1.342], [1.21, 11.761, 2.543], [11.279, 5.233, 12.614], [1.414, 13.686, 9.497], [1.133, 9.119, 1.363], [6.348, 5.045, 3.534], [0.725, 1.367, 1.205], [9.998, 3.904, 0.741], [5.077, 11.561, 2.841], [9.681, 11.1, 13.306], [2.079, 1.347, 3.925], [9.643, 13.804, 12.273], [3.084, 6.682, 12.721], [11.65, 1.158, 8.03], [3.688, 7.81, 1.171], [0.007, 8.041, 3.808]], "Se": [[4.711, 2.616, 13.429], [8.235, 6.546, 10.825], [13.982, 3.538, 6.84], [2.705, 2.275, 7.721], [8.463, 13.429, 5.52], [4.959, 8.463, 10.414], [1.041, 4.849, 10.201], [4.814, 4.471, 9.921], [4.607, 3.055, 3.013], [8.035, 1.843, 2.658], [1.349, 8.337, 9.518], [5.191, 13.788, 1.427], [3.793, 13.53, 5.879], [10.884, 1.89, 5.094], [1.064, 4.816, 1.917], [11.828, 8.879, 7.334], [8.342, 7.495, 4.75], [4.452, 8.614, 4.592], [13.593, 1.549, 9.754], [10.909, 8.133, 1.531], [1.054, 10.766, 6.408], [2.637, 6.406, 6.829], [6.323, 2.176, 6.429], [6.428, 6.774, 7.708], [0.168, 0.098, 5.181], [11.545, 5.418, 9.094], [9.575, 11.445, 9.125], [6.616, 10.526, 6.777], [6.366, 11.939, 11.72], [9.296, 4.236, 6.347], [8.397, 2.987, 11.985], [3.626, 11.785, 9.073], [12.087, 12.266, 6.094], [7.792, 0.577, 9.105], [2.704, 10.436, 12.598], [11.46, 8.757, 11.188], [7.563, 8.862, 1.791], [7.92, 5.684, 0.519]]}}, "structure_relaxed_by_dft": {"cubic_cell_side_angstrom": 14.171, "positions_angstrom": {"Ge": [[7.252, 8.403, 9.635], [1.765, 6.054, 4.672], [7.202, 4.999, 12.465], [13.283, 8.86, 12.921], [13.233, 6.234, 2.139], [9.118, 12.457, 1.5], [12.079, 0.634, 12.904], [6.32, 8.471, 5.925], [7.702, 11.022, 2.948], [10.156, 3.469, 8.487], [7.786, 2.995, 9.43], [8.695, 6.53, 7.013], [12.811, 2.658, 11.622], [8.494, 11.014, 5.323], [1.127, 5.028, 13.769], [4.81, 4.651, 12.193], [7.6, 0.767, 12.713], [0.48, 3.766, 4.694], [11.25, 13.311, 2.394], [12.382, 3.019, 3.695], [10.253, 7.724, 8.783], [10.038, 13.702, 9.28], [5.93, 1.067, 3.839], [4.086, 6.579, 3.537], [4.587, 10.663, 11.084], [10.421, 10.734, 6.913], [0.449, 6.412, 8.377], [10.703, 13.701, 4.742], [13.307, 6.531, 13.863], [0.71, 2.732, 13.029], [12.79, 11.412, 2.146], [1.666, 13.06, 6.767], [7.612, 0.242, 1.008], [0.82, 9.873, 11.355], [2.757, 3.163, 9.87], [12.41, 10.982, 13.936], [4.639, 0.766, 7.753], [13.555, 12.831, 12.794], [5.898, 0.042, 10.97]], "Sb": [[11.151, 9.672, 3.237], [1.666, 13.165, 0.056], [12.435, 5.614, 6.367], [9.655, 7.761, 12.913], [4.76, 4.082, 5.672], [2.806, 1.403, 11.967], [10.971, 5.246, 3.154], [5.524, 9.875, 0.528], [13.66, 11.893, 10.272], [3.047, 9.496, 7.648], [11.931, 1.505, 1.285], [1.343, 11.703, 2.575], [11.279, 5.343, 12.687], [1.625, 13.597, 9.49], [1.209, 9.044, 1.44], [6.445, 5.167, 3.59], [0.622, 1.385, 1.262], [9.989, 4.003, 0.734], [4.998, 11.653, 2.76], [9.771, 11.116, 13.419], [1.923, 1.53, 3.967], [9.878, 13.636, 12.019], [2.922, 6.526, 12.58], [12.022, 1.527, 7.708], [3.722, 7.678, 1.103], [14.168, 8.061, 3.899]], "Se": [[4.552, 2.676, 13.492], [8.226, 6.243, 10.637], [13.884, 3.563, 7.082], [2.65, 2.314, 7.639], [8.458, 13.419, 5.492], [5.229, 8.391, 11.017], [1.315, 4.99, 10.417], [4.93, 4.158, 9.868], [4.557, 3.228, 3.128], [7.996, 1.907, 2.665], [1.714, 8.411, 9.692], [5.247, 13.903, 1.338], [3.794, 13.553, 5.811], [10.727, 1.891, 5.239], [1.091, 4.767, 1.991], [11.689, 8.716, 6.99], [8.194, 7.517, 4.792], [4.436, 8.791, 4.552], [13.887, 1.426, 9.755], [10.938, 8.064, 1.19], [1.126, 10.715, 6.398], [2.462, 6.55, 6.981], [6.311, 2.153, 6.389], [6.22, 6.868, 7.727], [0.16, 0.073, 5.267], [11.545, 5.496, 8.933], [9.613, 11.29, 9.075], [6.629, 10.624, 6.816], [6.451, 11.927, 11.794], [9.031, 4.254, 6.424], [8.504, 2.943, 11.951], [3.865, 11.698, 9.066], [12.082, 12.221, 6.065], [7.685, 0.446, 9.132], [2.78, 10.529, 12.673], [11.532, 8.742, 11.224], [7.569, 8.916, 1.805], [7.783, 5.776, 0.411]]}}, "run_times": ["melt and quench on a learned NEP in LAMMPS, and an anneal on PET-MAD-S 1.6, 6 runs (97 to 103 atoms): 874 to 1,214 s each on 4 vCPUs (AMD EPYC).", "r²SCAN+rVV10 relaxation in VASP, 6 runs (97 to 103 atoms): 571 to 1,539 s each on 16 vCPUs (AMD EPYC, Intel Xeon).", "r²SCAN response to a field in VASP (97 atoms): 1,852 s on 16 vCPUs (AMD EPYC).", "r²SCAN+rVV10 force constants in VASP (97 atoms): 442 s on 16 vCPUs (AMD EPYC).", "r²SCAN+rVV10 elastic constants in VASP, 6 runs (97 to 103 atoms): 637 to 1,328 s each on 16 vCPUs (AMD EPYC, Intel Xeon).", "HSE06 levels in VASP, 4 runs (97 to 103 atoms): 144 to 189 s each on 16 vCPUs (AMD EPYC).", "r²SCAN optical spectrum in VASP, 4 runs (97 to 103 atoms): 322 to 440 s each on 16 vCPUs (AMD EPYC, Intel Xeon).", "r²SCAN response to a field in VASP, with no result, 3 runs: 80 to 9,839 s each on 16 vCPUs (AMD EPYC)."]}